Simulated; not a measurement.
{"material": "amorphous Ca₀.₇Al₀.₃O₁.₁₅ on 4H-SiC", "family": "amorphous insulators on GaN and silicon carbide", "design": {"channel": "4H-SiC", "host": "Ca", "guest": "Al", "share": 0.3, "nitrogen": 0}, "what": "one periodic stack of amorphous Ca₀.₇Al₀.₃O₁.₁₅ and 4H-SiC(0001), with two interfaces", "formula": "Al16Ca37C120H24O73Si120", "method": "Quenched from the melt with the learned potential PET-MAD, and partly relaxed in r²SCAN with the channel's inner planes held. The barriers use this stack's line-up, HSE06 edges for the channel, and dielectric-dependent PBE0 edges for the vibrating glass. The channel is two mirrored halves, whose backs are capped with hydrogen and face each other across a gap.", "check_against_measurements": {"summary": "Barriers for holes were compared with 18 photoemission values from three groups, mostly of simple oxides on GaN. A change of insulator within one group's values was 0.63 eV off, against 1.03 eV for predicting no change, but among the metal oxides alone it was hardly better than predicting no change. Barriers for electrons failed the same check (1.6 eV off, no better than no change), and oxynitrides, the interface's own dipole and the other properties are unchecked.", "properties": {"barrier for holes": {"bar": "missed, with an error in a change of 0.63 eV, where 0.5 was allowed and predicting no change gives 1.03", "least_change_taken_as_resolved": "0.65 eV"}}, "failed": {"barrier for electrons": "an error in a change of 1.63 eV, against a bar of 0.50 and 1.60 for predicting no change"}}, "known_limit": "Against 12 measured cases on GaN and SiC, ten of this method's conduction edges were within about 0.8 eV, as often high as low. MgO's was about 3 eV too low, and that of an oxide of Al and Ti 1.5 eV too high. So a change in the barrier for electrons between insulators was no better than predicting none.", "caveats": ["By our own rule, a cell is partly crystallised if its cations' strongest Bragg peak is over half a perfect crystal's. Glassy ones have 0.15 to 0.4 of it, and some lie between.", "The hybrid's gaps of these glasses can miss those of real films by about 2 eV either way. Silica's is 9.9 eV against a measured 8.9 (Afanas'ev and Stesmans, 2000), and MgO's barriers on GaN are 2.3 eV for holes and 0.1 for electrons, against a measured 1.2 and 2.8 (Supardan and colleagues, 2019)."], "quench_ps": 13.8, "partly_crystallised": false, "strongest_bragg_peak_of_the_cations": 0.248, "barriers_ev": {"electrons": 0.509, "holes": 2.046}, "r2scan_gap_at_one_k_point_ev": 2.199, "largest_force_left_ev_angstrom": 0.189, "structure_from_learned_potential": {"lattice_angstrom": [[9.228, 5.328, 0.0], [-9.228, 5.328, 0.0], [0.0, 0.0, 51.052]], "sites_fractional": [["Si", 0.003, 0.4996, 0.538], ["Si", 0.1649, 0.8339, 0.5373], ["Si", 0.0019, 0.0004, 0.5385], ["Si", 0.169, 0.3368, 0.5359], ["Si", 0.3343, 0.6728, 0.5339], ["Si", 0.331, 0.166, 0.536], ["Si", 0.4979, 0.5062, 0.5339], ["Si", 0.6674, 0.8356, 0.5364], ["Si", 0.4997, 0.9991, 0.5371], ["Si", 0.6671, 0.3363, 0.5361], ["Si", 0.8302, 0.6663, 0.5388], ["Si", 0.8391, 0.1731, 0.5383], ["C", 0.165, 0.668, 0.5242], ["C", 0.3335, 0.0007, 0.5248], ["C", 0.1659, 0.1674, 0.5247], ["C", 0.332, 0.5036, 0.5229], ["C", 0.5026, 0.8369, 0.5233], ["C", 0.4992, 0.3363, 0.524], ["C", 0.6676, 0.6694, 0.5242], ["C", 0.8356, 0.0036, 0.5257], ["C", 0.6684, 0.1685, 0.5256], ["C", 0.8354, 0.5019, 0.5256], ["C", 0.9975, 0.8329, 0.5251], ["C", 0.0018, 0.3348, 0.5243], ["Si", 0.1656, 0.6667, 0.4874], ["Si", 0.3332, 0.9999, 0.4877], ["Si", 0.1659, 0.1662, 0.4876], ["Si", 0.3327, 0.5003, 0.4865], ["Si", 0.5007, 0.8343, 0.4869], ["Si", 0.4999, 0.3336, 0.4871], ["Si", 0.6675, 0.6675, 0.4873], ["Si", 0.8341, 0.001, 0.4881], ["Si", 0.6673, 0.1668, 0.4879], ["Si", 0.8342, 0.5008, 0.4881], ["Si", 0.9992, 0.8331, 0.4881], ["Si", 0.9999, 0.3334, 0.4875], ["C", 0.1667, 0.5, 0.4753], ["C", 0.3333, 0.8333, 0.4753], ["C", 0.1667, 1.0, 0.4753], ["C", 0.3333, 0.3333, 0.4753], ["C", 0.5, 0.6667, 0.4753], ["C", 0.5, 0.1667, 0.4753], ["C", 0.6667, 0.5, 0.4753], ["C", 0.8333, 0.8333, 0.4753], ["C", 0.6667, 1.0, 0.4753], ["C", 0.8333, 0.3333, 0.4753], ["C", 0.0, 0.6667, 0.4753], ["C", 0.0, 0.1667, 0.4753], ["Si", 0.1667, 0.5, 0.4382], ["Si", 0.3333, 0.8333, 0.4382], ["Si", 0.1667, 1.0, 0.4382], ["Si", 0.3333, 0.3333, 0.4382], ["Si", 0.5, 0.6667, 0.4382], ["Si", 0.5, 0.1667, 0.4382], ["Si", 0.6667, 0.5, 0.4382], ["Si", 0.8333, 0.8333, 0.4382], ["Si", 0.6667, 1.0, 0.4382], ["Si", 0.8333, 0.3333, 0.4382], ["Si", 0.0, 0.6667, 0.4382], ["Si", 0.0, 0.1667, 0.4382], ["C", 0.1667, 0.6667, 0.4258], ["C", 0.3333, 0.0, 0.4258], ["C", 0.1667, 0.1667, 0.4258], ["C", 0.3333, 0.5, 0.4258], ["C", 0.5, 0.8333, 0.4258], ["C", 0.5, 0.3333, 0.4258], ["C", 0.6667, 0.6667, 0.4258], ["C", 0.8333, 0.0, 0.4258], ["C", 0.6667, 0.1667, 0.4258], ["C", 0.8333, 0.5, 0.4258], ["C", 0.0, 0.8333, 0.4258], ["C", 0.0, 0.3333, 0.4258], ["Si", 0.1667, 0.6667, 0.3888], ["Si", 0.3333, 0.0, 0.3888], ["Si", 0.1667, 0.1667, 0.3888], ["Si", 0.3333, 0.5, 0.3888], ["Si", 0.5, 0.8333, 0.3888], ["Si", 0.5, 0.3333, 0.3888], ["Si", 0.6667, 0.6667, 0.3888], ["Si", 0.8333, 0.0, 0.3888], ["Si", 0.6667, 0.1667, 0.3888], ["Si", 0.8333, 0.5, 0.3888], ["Si", 0.0, 0.8333, 0.3888], ["Si", 0.0, 0.3333, 0.3888], ["C", 1.0, 0.5, 0.3766], ["C", 0.1667, 0.8333, 0.3766], ["C", 0.0, 0.0, 0.3766], ["C", 0.1667, 0.3333, 0.3766], ["C", 0.3333, 0.6667, 0.3766], ["C", 0.3333, 0.1667, 0.3766], ["C", 0.5, 0.5, 0.3766], ["C", 0.6667, 0.8333, 0.3766], ["C", 0.5, 1.0, 0.3766], ["C", 0.6667, 0.3333, 0.3766], ["C", 0.8333, 0.6667, 0.3766], ["C", 0.8333, 0.1667, 0.3766], ["Si", 1.0, 0.5, 0.3395], ["Si", 0.1667, 0.8333, 0.3395], ["Si", 0.0, 0.0, 0.3395], ["Si", 0.1667, 0.3333, 0.3395], ["Si", 0.3333, 0.6667, 0.3395], ["Si", 0.3333, 0.1667, 0.3395], ["Si", 0.5, 0.5, 0.3395], ["Si", 0.6667, 0.8333, 0.3395], ["Si", 0.5, 1.0, 0.3395], ["Si", 0.6667, 0.3333, 0.3395], ["Si", 0.8333, 0.6667, 0.3395], ["Si", 0.8333, 0.1667, 0.3395], ["C", 0.1667, 0.6667, 0.3272], ["C", 0.3333, 0.0, 0.3272], ["C", 0.1667, 0.1667, 0.3272], ["C", 0.3333, 0.5, 0.3272], ["C", 0.5, 0.8333, 0.3272], ["C", 0.5, 0.3333, 0.3272], ["C", 0.6667, 0.6667, 0.3272], ["C", 0.8333, 0.0, 0.3272], ["C", 0.6667, 0.1667, 0.3272], ["C", 0.8333, 0.5, 0.3272], ["C", 0.0, 0.8333, 0.3272], ["C", 0.0, 0.3333, 0.3272], ["H", 0.1667, 0.6667, 0.3062], ["H", 0.3333, 0.0, 0.3062], ["H", 0.1667, 0.1667, 0.3062], ["H", 0.3333, 0.5, 0.3062], ["H", 0.5, 0.8333, 0.3062], ["H", 0.5, 0.3333, 0.3062], ["H", 0.6667, 0.6667, 0.3062], ["H", 0.8333, 0.0, 0.3062], ["H", 0.6667, 0.1667, 0.3062], ["H", 0.8333, 0.5, 0.3062], ["H", 0.0, 0.8333, 0.3062], ["H", 0.0, 0.3333, 0.3062], ["Si", 0.0003, 0.5006, 0.0007], ["Si", 0.1687, 0.8374, 0.0009], ["Si", 0.0028, 0.0033, 0.0009], ["Si", 0.1673, 0.3343, 0.9994], ["Si", 0.3338, 0.667, 0.9977], ["Si", 0.3349, 0.1672, 0.999], ["Si", 0.5027, 0.5004, 0.9988], ["Si", 0.6674, 0.8351, 0.0], ["Si", 0.5005, 0.0013, 0.0001], ["Si", 0.6669, 0.3344, 0.0005], ["Si", 0.8346, 0.6717, 0.9993], ["Si", 0.8356, 0.1709, 0.9987], ["C", 0.1681, 0.668, 0.0115], ["C", 0.3353, 0.0023, 0.0129], ["C", 0.1695, 0.1687, 0.0121], ["C", 0.3355, 0.5022, 0.0112], ["C", 0.4997, 0.8332, 0.0114], ["C", 0.5003, 0.3337, 0.0119], ["C", 0.6678, 0.6684, 0.012], ["C", 0.8341, 0.0036, 0.0119], ["C", 0.6686, 0.1678, 0.0119], ["C", 0.8338, 0.5038, 0.012], ["C", 0.0003, 0.8346, 0.0124], ["C", 0.0004, 0.3342, 0.0124], ["Si", 0.1674, 0.6667, 0.049], ["Si", 0.3338, 0.0008, 0.0495], ["Si", 0.1675, 0.1671, 0.0492], ["Si", 0.3339, 0.5007, 0.0486], ["Si", 0.4996, 0.8328, 0.0489], ["Si", 0.4997, 0.3332, 0.0491], ["Si", 0.6668, 0.6667, 0.0491], ["Si", 0.8333, 0.0011, 0.0492], ["Si", 0.6671, 0.1667, 0.0492], ["Si", 0.8333, 0.5011, 0.0493], ["Si", 0.9997, 0.8332, 0.0495], ["Si", 0.9999, 0.3331, 0.0493], ["C", 0.1667, 0.5, 0.0615], ["C", 0.3333, 0.8333, 0.0615], ["C", 0.1667, 1.0, 0.0615], ["C", 0.3333, 0.3333, 0.0615], ["C", 0.5, 0.6667, 0.0615], ["C", 0.5, 0.1667, 0.0615], ["C", 0.6667, 0.5, 0.0615], ["C", 0.8333, 0.8333, 0.0615], ["C", 0.6667, 1.0, 0.0615], ["C", 0.8333, 0.3333, 0.0615], ["C", 0.0, 0.6667, 0.0615], ["C", 0.0, 0.1667, 0.0615], ["Si", 0.1667, 0.5, 0.0986], ["Si", 0.3333, 0.8333, 0.0986], ["Si", 0.1667, 1.0, 0.0986], ["Si", 0.3333, 0.3333, 0.0986], ["Si", 0.5, 0.6667, 0.0986], ["Si", 0.5, 0.1667, 0.0986], ["Si", 0.6667, 0.5, 0.0986], ["Si", 0.8333, 0.8333, 0.0986], ["Si", 0.6667, 1.0, 0.0986], ["Si", 0.8333, 0.3333, 0.0986], ["Si", 0.0, 0.6667, 0.0986], ["Si", 0.0, 0.1667, 0.0986], ["C", 0.1667, 0.6667, 0.111], ["C", 0.3333, 0.0, 0.111], ["C", 0.1667, 0.1667, 0.111], ["C", 0.3333, 0.5, 0.111], ["C", 0.5, 0.8333, 0.111], ["C", 0.5, 0.3333, 0.111], ["C", 0.6667, 0.6667, 0.111], ["C", 0.8333, 0.0, 0.111], ["C", 0.6667, 0.1667, 0.111], ["C", 0.8333, 0.5, 0.111], ["C", 0.0, 0.8333, 0.111], ["C", 0.0, 0.3333, 0.111], ["Si", 0.1667, 0.6667, 0.148], ["Si", 0.3333, 0.0, 0.148], ["Si", 0.1667, 0.1667, 0.148], ["Si", 0.3333, 0.5, 0.148], ["Si", 0.5, 0.8333, 0.148], ["Si", 0.5, 0.3333, 0.148], ["Si", 0.6667, 0.6667, 0.148], ["Si", 0.8333, 0.0, 0.148], ["Si", 0.6667, 0.1667, 0.148], ["Si", 0.8333, 0.5, 0.148], ["Si", 0.0, 0.8333, 0.148], ["Si", 0.0, 0.3333, 0.148], ["C", 1.0, 0.5, 0.1602], ["C", 0.1667, 0.8333, 0.1602], ["C", 0.0, 0.0, 0.1602], ["C", 0.1667, 0.3333, 0.1602], ["C", 0.3333, 0.6667, 0.1602], ["C", 0.3333, 0.1667, 0.1602], ["C", 0.5, 0.5, 0.1602], ["C", 0.6667, 0.8333, 0.1602], ["C", 0.5, 1.0, 0.1602], ["C", 0.6667, 0.3333, 0.1602], ["C", 0.8333, 0.6667, 0.1602], ["C", 0.8333, 0.1667, 0.1602], ["Si", 1.0, 0.5, 0.1973], ["Si", 0.1667, 0.8333, 0.1973], ["Si", 0.0, 0.0, 0.1973], ["Si", 0.1667, 0.3333, 0.1973], ["Si", 0.3333, 0.6667, 0.1973], ["Si", 0.3333, 0.1667, 0.1973], ["Si", 0.5, 0.5, 0.1973], ["Si", 0.6667, 0.8333, 0.1973], ["Si", 0.5, 1.0, 0.1973], ["Si", 0.6667, 0.3333, 0.1973], ["Si", 0.8333, 0.6667, 0.1973], ["Si", 0.8333, 0.1667, 0.1973], ["C", 0.1667, 0.6667, 0.2096], ["C", 0.3333, 0.0, 0.2096], ["C", 0.1667, 0.1667, 0.2096], ["C", 0.3333, 0.5, 0.2096], ["C", 0.5, 0.8333, 0.2096], ["C", 0.5, 0.3333, 0.2096], ["C", 0.6667, 0.6667, 0.2096], ["C", 0.8333, 0.0, 0.2096], ["C", 0.6667, 0.1667, 0.2096], ["C", 0.8333, 0.5, 0.2096], ["C", 0.0, 0.8333, 0.2096], ["C", 0.0, 0.3333, 0.2096], ["H", 0.1667, 0.6667, 0.2306], ["H", 0.3333, 0.0, 0.2306], ["H", 0.1667, 0.1667, 0.2306], ["H", 0.3333, 0.5, 0.2306], ["H", 0.5, 0.8333, 0.2306], ["H", 0.5, 0.3333, 0.2306], ["H", 0.6667, 0.6667, 0.2306], ["H", 0.8333, 0.0, 0.2306], ["H", 0.6667, 0.1667, 0.2306], ["H", 0.8333, 0.5, 0.2306], ["H", 0.0, 0.8333, 0.2306], ["H", 0.0, 0.3333, 0.2306], ["O", 0.4846, 0.6535, 0.9114], ["Ca", 0.2325, 0.1686, 0.6095], ["O", 0.3929, 0.3916, 0.6953], ["O", 0.23, 0.8277, 0.7411], ["Ca", 0.992, 0.8171, 0.5951], ["Ca", 0.006, 0.8032, 0.7128], ["Ca", 0.3342, 0.678, 0.7558], ["O", 0.8274, 0.4096, 0.9222], ["Ca", 0.4896, 0.0386, 0.8347], ["O", 0.9552, 0.2375, 0.7151], ["O", 0.1848, 0.3583, 0.568], ["Ca", 0.8345, 0.6282, 0.7788], ["O", 0.9102, 0.5437, 0.815], ["Ca", 0.8088, 0.0228, 0.699], ["O", 0.8122, 0.6609, 0.5705], ["O", 0.1558, 0.6428, 0.8997], ["Ca", 0.8418, 0.0062, 0.5975], ["Al", 0.1613, 0.8141, 0.6485], ["Al", 0.2859, 0.0164, 0.7384], ["Ca", 0.0003, 0.8246, 0.8369], ["O", 0.1878, 0.8421, 0.6822], ["O", 0.8565, 0.9193, 0.9221], ["O", 0.682, 0.339, 0.9683], ["O", 0.2998, 0.6812, 0.7993], ["O", 0.4596, 0.6766, 0.6068], ["O", 0.6314, 0.2494, 0.816], ["O", 0.1472, 0.0407, 0.7219], ["O", 0.49, 0.9988, 0.9679], ["Ca", 0.6362, 0.6278, 0.6052], ["Al", 0.954, 0.456, 0.6451], ["Ca", 0.0504, 0.4608, 0.7017], ["O", 0.4883, 0.2399, 0.6619], ["O", 0.001, 0.8378, 0.7939], ["O", 0.854, 0.4469, 0.674], ["O", 0.1885, 0.4864, 0.6077], ["O", 0.9347, 0.7221, 0.8774], ["O", 0.8305, 0.8165, 0.625], ["Ca", 0.3381, 0.475, 0.9409], ["O", 0.4419, 0.1035, 0.7191], ["O", 0.8858, 0.3514, 0.6167], ["O", 0.8644, 0.8028, 0.6797], ["O", 0.6277, 0.0391, 0.6818], ["Ca", 0.2303, 0.8697, 0.7932], ["O", 0.5597, 0.5537, 0.6535], ["Al", 0.5207, 0.8438, 0.587], ["O", 0.5863, 0.8912, 0.8311], ["Ca", 0.2014, 0.2919, 0.7214], ["Al", 0.4886, 0.8142, 0.8022], ["Al", 0.4921, 0.3433, 0.5782], ["O", 0.2438, 0.9113, 0.8417], ["Ca", 0.2784, 0.5446, 0.8857], ["O", 0.2552, 0.2912, 0.649], ["O", 0.0088, 0.0001, 0.5704], ["Ca", 0.0591, 0.2139, 0.87], ["Ca", 0.9412, 0.508, 0.8823], ["O", 0.4083, 0.7111, 0.6778], ["O", 0.7766, 0.3784, 0.769], ["O", 0.4793, 0.499, 0.567], ["Ca", 0.1918, 0.8529, 0.8856], ["Ca", 0.5143, 0.8382, 0.9374], ["O", 0.3407, 0.1814, 0.5682], ["O", 0.3471, 0.6801, 0.5663], ["O", 0.5741, 0.7561, 0.7792], ["O", 0.0142, 0.4889, 0.5697], ["Al", 0.3365, 0.9999, 0.9537], ["O", 0.8346, 0.6905, 0.966], ["Ca", 0.5373, 0.1818, 0.7747], ["Al", 0.3295, 0.5255, 0.5848], ["Ca", 0.1416, 0.6717, 0.9416], ["Al", 0.8043, 0.3622, 0.804], ["Ca", 0.0242, 0.1667, 0.9387], ["O", 0.9882, 0.491, 0.9684], ["O", 0.5135, 0.4964, 0.9671], ["O", 0.162, 0.3284, 0.968], ["O", 0.8575, 0.1935, 0.5707], ["O", 0.3031, 0.8351, 0.6291], ["O", 0.1128, 0.9505, 0.6392], ["Ca", 0.5156, 0.8994, 0.6482], ["Ca", 0.326, 0.5578, 0.6452], ["O", 0.5016, 0.9824, 0.5689], ["O", 0.0128, 0.6441, 0.6355], ["O", 0.8282, 0.7809, 0.7454], ["O", 0.1621, 0.8298, 0.5688], ["O", 0.1784, 0.8522, 0.9689], ["Ca", 0.4283, 0.8838, 0.706], ["Ca", 0.2783, 0.0892, 0.6817], ["O", 0.0348, 0.2063, 0.613], ["O", 0.3316, 0.6672, 0.9653], ["O", 0.3273, 0.9302, 0.9229], ["O", 0.4726, 0.3674, 0.6103], ["Al", 0.0715, 0.2484, 0.6468], ["O", 0.8405, 0.1901, 0.9657], ["Ca", 0.8121, 0.0373, 0.8148], ["O", 0.659, 0.8321, 0.5686], ["Al", 0.8391, 0.853, 0.9535], ["O", 0.599, 0.8308, 0.7265], ["O", 0.834, 0.0262, 0.7672], ["O", 0.0847, 0.421, 0.8587], ["Al", 0.4373, 0.3713, 0.6618], ["O", 0.1749, 0.3183, 0.9074], ["O", 0.4745, 0.9652, 0.7904], ["Al", 0.9391, 0.9168, 0.652], ["Ca", 0.1017, 0.5051, 0.8193], ["Ca", 0.7874, 0.6008, 0.6566], ["O", 0.6794, 0.8394, 0.9676], ["Ca", 0.1764, 0.6807, 0.597], ["Al", 0.8348, 0.3443, 0.9529], ["Ca", 0.9251, 0.2777, 0.7582], ["O", 0.1761, 0.4695, 0.7396], ["O", 0.3372, 0.1532, 0.9669], ["O", 0.6304, 0.9746, 0.611], ["Al", 0.7059, 0.848, 0.7546], ["Ca", 0.0286, 0.9938, 0.7649], ["Ca", 0.6772, 0.4965, 0.9401], ["Ca", 0.5478, 0.6432, 0.6966], ["Al", 0.0171, 0.3455, 0.5925], ["O", 0.29, 0.0865, 0.7694], ["Ca", 0.7955, 0.8229, 0.8828], ["Ca", 0.67, 0.1912, 0.5986], ["O", 0.9235, 0.993, 0.8511], ["Ca", 0.6397, 0.2416, 0.6912], ["O", 0.9209, 0.2856, 0.8037], ["O", 0.9921, 0.9955, 0.9689], ["O", 0.6456, 0.3355, 0.5683], ["O", 0.9583, 0.082, 0.662], ["O", 0.0794, 0.409, 0.659]]}, "structure_after_r2scan": {"lattice_angstrom": [[9.228, 5.328, 0.0], [-9.228, 5.328, 0.0], [0.0, 0.0, 51.052]], "sites_fractional": [["Si", 0.9995, 0.4954, 0.538], ["Si", 0.1634, 0.8314, 0.538], ["Si", 0.0006, 0.9985, 0.5389], ["Si", 0.1678, 0.3327, 0.5361], ["Si", 0.3313, 0.6695, 0.5342], ["Si", 0.3327, 0.1651, 0.5365], ["Si", 0.4961, 0.5015, 0.5344], ["Si", 0.6634, 0.8308, 0.5366], ["Si", 0.4977, 0.9959, 0.5372], ["Si", 0.6663, 0.3329, 0.5359], ["Si", 0.83, 0.6645, 0.5385], ["Si", 0.8352, 0.1698, 0.5383], ["C", 0.1629, 0.6653, 0.5246], ["C", 0.3321, 0.9985, 0.5252], ["C", 0.1658, 0.1647, 0.525], ["C", 0.3307, 0.501, 0.5234], ["C", 0.4998, 0.8333, 0.5235], ["C", 0.4988, 0.3339, 0.5239], ["C", 0.6653, 0.666, 0.5245], ["C", 0.833, 0.0, 0.5263], ["C", 0.6662, 0.1651, 0.5253], ["C", 0.8341, 0.4997, 0.5254], ["C", 0.9973, 0.832, 0.5254], ["C", 0.0004, 0.3314, 0.5246], ["Si", 0.1651, 0.6662, 0.4876], ["Si", 0.3328, 0.9994, 0.4879], ["Si", 0.1659, 0.1655, 0.4878], ["Si", 0.3326, 0.5001, 0.4868], ["Si", 0.5002, 0.8337, 0.487], ["Si", 0.4998, 0.3333, 0.4871], ["Si", 0.667, 0.6668, 0.4874], ["Si", 0.8336, 0.0003, 0.4883], ["Si", 0.6668, 0.1661, 0.4879], ["Si", 0.8341, 0.5004, 0.488], ["Si", 0.9993, 0.833, 0.4882], ["Si", 0.9998, 0.3327, 0.4876], ["C", 0.1667, 0.5, 0.4753], ["C", 0.3333, 0.8333, 0.4753], ["C", 0.1667, 1.0, 0.4753], ["C", 0.3333, 0.3333, 0.4753], ["C", 0.5, 0.6667, 0.4753], ["C", 0.5, 0.1667, 0.4753], ["C", 0.6667, 0.5, 0.4753], ["C", 0.8333, 0.8333, 0.4753], ["C", 0.6667, 1.0, 0.4753], ["C", 0.8333, 0.3333, 0.4753], ["C", 0.0, 0.6667, 0.4753], ["C", 0.0, 0.1667, 0.4753], ["Si", 0.1667, 0.5, 0.4382], ["Si", 0.3333, 0.8333, 0.4382], ["Si", 0.1667, 1.0, 0.4382], ["Si", 0.3333, 0.3333, 0.4382], ["Si", 0.5, 0.6667, 0.4382], ["Si", 0.5, 0.1667, 0.4382], ["Si", 0.6667, 0.5, 0.4382], ["Si", 0.8333, 0.8333, 0.4382], ["Si", 0.6667, 1.0, 0.4382], ["Si", 0.8333, 0.3333, 0.4382], ["Si", 0.0, 0.6667, 0.4382], ["Si", 0.0, 0.1667, 0.4382], ["C", 0.1667, 0.6667, 0.4258], ["C", 0.3333, 0.0, 0.4258], ["C", 0.1667, 0.1667, 0.4258], ["C", 0.3333, 0.5, 0.4258], ["C", 0.5, 0.8333, 0.4258], ["C", 0.5, 0.3333, 0.4258], ["C", 0.6667, 0.6667, 0.4258], ["C", 0.8333, 0.0, 0.4258], ["C", 0.6667, 0.1667, 0.4258], ["C", 0.8333, 0.5, 0.4258], ["C", 0.0, 0.8333, 0.4258], ["C", 0.0, 0.3333, 0.4258], ["Si", 0.1667, 0.6667, 0.3888], ["Si", 0.3333, 0.0, 0.3888], ["Si", 0.1667, 0.1667, 0.3888], ["Si", 0.3333, 0.5, 0.3888], ["Si", 0.5, 0.8333, 0.3888], ["Si", 0.5, 0.3333, 0.3888], ["Si", 0.6667, 0.6667, 0.3888], ["Si", 0.8333, 0.0, 0.3888], ["Si", 0.6667, 0.1667, 0.3888], ["Si", 0.8333, 0.5, 0.3888], ["Si", 0.0, 0.8333, 0.3888], ["Si", 0.0, 0.3333, 0.3888], ["C", 1.0, 0.5, 0.3766], ["C", 0.1667, 0.8333, 0.3766], ["C", 0.0, 0.0, 0.3766], ["C", 0.1667, 0.3333, 0.3766], ["C", 0.3333, 0.6667, 0.3766], ["C", 0.3333, 0.1667, 0.3766], ["C", 0.5, 0.5, 0.3766], ["C", 0.6667, 0.8333, 0.3766], ["C", 0.5, 1.0, 0.3766], ["C", 0.6667, 0.3333, 0.3766], ["C", 0.8333, 0.6667, 0.3766], ["C", 0.8333, 0.1667, 0.3766], ["Si", 1.0, 0.5, 0.3395], ["Si", 0.1667, 0.8333, 0.3395], ["Si", 0.0, 0.0, 0.3395], ["Si", 0.1667, 0.3333, 0.3395], ["Si", 0.3333, 0.6667, 0.3395], ["Si", 0.3333, 0.1667, 0.3395], ["Si", 0.5, 0.5, 0.3395], ["Si", 0.6667, 0.8333, 0.3395], ["Si", 0.5, 1.0, 0.3395], ["Si", 0.6667, 0.3333, 0.3395], ["Si", 0.8333, 0.6667, 0.3395], ["Si", 0.8333, 0.1667, 0.3395], ["C", 0.1667, 0.6667, 0.3272], ["C", 0.3333, 0.0, 0.3272], ["C", 0.1667, 0.1667, 0.3272], ["C", 0.3333, 0.5, 0.3272], ["C", 0.5, 0.8333, 0.3272], ["C", 0.5, 0.3333, 0.3272], ["C", 0.6667, 0.6667, 0.3272], ["C", 0.8333, 0.0, 0.3272], ["C", 0.6667, 0.1667, 0.3272], ["C", 0.8333, 0.5, 0.3272], ["C", 0.0, 0.8333, 0.3272], ["C", 0.0, 0.3333, 0.3272], ["H", 0.1667, 0.6667, 0.3062], ["H", 0.3333, 0.0, 0.3062], ["H", 0.1667, 0.1667, 0.3062], ["H", 0.3333, 0.5, 0.3062], ["H", 0.5, 0.8333, 0.3062], ["H", 0.5, 0.3333, 0.3062], ["H", 0.6667, 0.6667, 0.3062], ["H", 0.8333, 0.0, 0.3062], ["H", 0.6667, 0.1667, 0.3062], ["H", 0.8333, 0.5, 0.3062], ["H", 0.0, 0.8333, 0.3062], ["H", 0.0, 0.3333, 0.3062], ["Si", 0.9985, 0.4982, 0.0007], ["Si", 0.1678, 0.8355, 0.001], ["Si", 0.002, 0.0013, 0.0011], ["Si", 0.1673, 0.3334, 0.9996], ["Si", 0.3343, 0.6651, 0.9981], ["Si", 0.3341, 0.1652, 0.999], ["Si", 0.503, 0.4989, 0.9989], ["Si", 0.6669, 0.8336, 0.0005], ["Si", 0.5001, 0.9996, 0.0002], ["Si", 0.6659, 0.3327, 0.0007], ["Si", 0.8339, 0.6702, 0.9994], ["Si", 0.8348, 0.1687, 0.9994], ["C", 0.1673, 0.6659, 0.0114], ["C", 0.3347, 0.0007, 0.0129], ["C", 0.1688, 0.1673, 0.012], ["C", 0.3357, 0.5006, 0.0113], ["C", 0.4995, 0.8322, 0.0116], ["C", 0.4995, 0.332, 0.0119], ["C", 0.6673, 0.667, 0.0121], ["C", 0.8339, 0.002, 0.0122], ["C", 0.6676, 0.1662, 0.0121], ["C", 0.8331, 0.5025, 0.012], ["C", 0.0002, 0.8333, 0.0125], ["C", 0.0003, 0.3331, 0.0125], ["Si", 0.1671, 0.6662, 0.0489], ["Si", 0.3337, 0.0005, 0.0494], ["Si", 0.1674, 0.1668, 0.0491], ["Si", 0.334, 0.5004, 0.0487], ["Si", 0.4995, 0.8325, 0.049], ["Si", 0.4994, 0.3328, 0.049], ["Si", 0.6666, 0.6663, 0.0491], ["Si", 0.8333, 0.0009, 0.0492], ["Si", 0.6668, 0.1663, 0.0492], ["Si", 0.8331, 0.501, 0.0492], ["Si", 0.9997, 0.8329, 0.0494], ["Si", 0.9999, 0.3329, 0.0493], ["C", 0.1667, 0.5, 0.0615], ["C", 0.3333, 0.8333, 0.0615], ["C", 0.1667, 1.0, 0.0615], ["C", 0.3333, 0.3333, 0.0615], ["C", 0.5, 0.6667, 0.0615], ["C", 0.5, 0.1667, 0.0615], ["C", 0.6667, 0.5, 0.0615], ["C", 0.8333, 0.8333, 0.0615], ["C", 0.6667, 1.0, 0.0615], ["C", 0.8333, 0.3333, 0.0615], ["C", 0.0, 0.6667, 0.0615], ["C", 0.0, 0.1667, 0.0615], ["Si", 0.1667, 0.5, 0.0986], ["Si", 0.3333, 0.8333, 0.0986], ["Si", 0.1667, 1.0, 0.0986], ["Si", 0.3333, 0.3333, 0.0986], ["Si", 0.5, 0.6667, 0.0986], ["Si", 0.5, 0.1667, 0.0986], ["Si", 0.6667, 0.5, 0.0986], ["Si", 0.8333, 0.8333, 0.0986], ["Si", 0.6667, 1.0, 0.0986], ["Si", 0.8333, 0.3333, 0.0986], ["Si", 0.0, 0.6667, 0.0986], ["Si", 0.0, 0.1667, 0.0986], ["C", 0.1667, 0.6667, 0.111], ["C", 0.3333, 0.0, 0.111], ["C", 0.1667, 0.1667, 0.111], ["C", 0.3333, 0.5, 0.111], ["C", 0.5, 0.8333, 0.111], ["C", 0.5, 0.3333, 0.111], ["C", 0.6667, 0.6667, 0.111], ["C", 0.8333, 0.0, 0.111], ["C", 0.6667, 0.1667, 0.111], ["C", 0.8333, 0.5, 0.111], ["C", 0.0, 0.8333, 0.111], ["C", 0.0, 0.3333, 0.111], ["Si", 0.1667, 0.6667, 0.148], ["Si", 0.3333, 0.0, 0.148], ["Si", 0.1667, 0.1667, 0.148], ["Si", 0.3333, 0.5, 0.148], ["Si", 0.5, 0.8333, 0.148], ["Si", 0.5, 0.3333, 0.148], ["Si", 0.6667, 0.6667, 0.148], ["Si", 0.8333, 0.0, 0.148], ["Si", 0.6667, 0.1667, 0.148], ["Si", 0.8333, 0.5, 0.148], ["Si", 0.0, 0.8333, 0.148], ["Si", 0.0, 0.3333, 0.148], ["C", 1.0, 0.5, 0.1602], ["C", 0.1667, 0.8333, 0.1602], ["C", 0.0, 0.0, 0.1602], ["C", 0.1667, 0.3333, 0.1602], ["C", 0.3333, 0.6667, 0.1602], ["C", 0.3333, 0.1667, 0.1602], ["C", 0.5, 0.5, 0.1602], ["C", 0.6667, 0.8333, 0.1602], ["C", 0.5, 1.0, 0.1602], ["C", 0.6667, 0.3333, 0.1602], ["C", 0.8333, 0.6667, 0.1602], ["C", 0.8333, 0.1667, 0.1602], ["Si", 1.0, 0.5, 0.1973], ["Si", 0.1667, 0.8333, 0.1973], ["Si", 0.0, 0.0, 0.1973], ["Si", 0.1667, 0.3333, 0.1973], ["Si", 0.3333, 0.6667, 0.1973], ["Si", 0.3333, 0.1667, 0.1973], ["Si", 0.5, 0.5, 0.1973], ["Si", 0.6667, 0.8333, 0.1973], ["Si", 0.5, 1.0, 0.1973], ["Si", 0.6667, 0.3333, 0.1973], ["Si", 0.8333, 0.6667, 0.1973], ["Si", 0.8333, 0.1667, 0.1973], ["C", 0.1667, 0.6667, 0.2096], ["C", 0.3333, 0.0, 0.2096], ["C", 0.1667, 0.1667, 0.2096], ["C", 0.3333, 0.5, 0.2096], ["C", 0.5, 0.8333, 0.2096], ["C", 0.5, 0.3333, 0.2096], ["C", 0.6667, 0.6667, 0.2096], ["C", 0.8333, 0.0, 0.2096], ["C", 0.6667, 0.1667, 0.2096], ["C", 0.8333, 0.5, 0.2096], ["C", 0.0, 0.8333, 0.2096], ["C", 0.0, 0.3333, 0.2096], ["H", 0.1667, 0.6667, 0.2306], ["H", 0.3333, 0.0, 0.2306], ["H", 0.1667, 0.1667, 0.2306], ["H", 0.3333, 0.5, 0.2306], ["H", 0.5, 0.8333, 0.2306], ["H", 0.5, 0.3333, 0.2306], ["H", 0.6667, 0.6667, 0.2306], ["H", 0.8333, 0.0, 0.2306], ["H", 0.6667, 0.1667, 0.2306], ["H", 0.8333, 0.5, 0.2306], ["H", 0.0, 0.8333, 0.2306], ["H", 0.0, 0.3333, 0.2306], ["O", 0.4928, 0.6521, 0.9104], ["Ca", 0.1943, 0.1738, 0.6008], ["O", 0.3043, 0.2934, 0.6934], ["O", 0.2032, 0.7826, 0.7458], ["Ca", 0.9908, 0.8157, 0.5965], ["Ca", 0.9658, 0.7519, 0.7129], ["Ca", 0.3208, 0.6505, 0.758], ["O", 0.8164, 0.3878, 0.922], ["Ca", 0.4523, 0.9798, 0.842], ["O", 0.931, 0.2056, 0.7227], ["O", 0.1863, 0.3463, 0.5684], ["Ca", 0.793, 0.571, 0.7847], ["O", 0.8717, 0.4825, 0.8198], ["Ca", 0.7944, 0.992, 0.6993], ["O", 0.8162, 0.664, 0.5702], ["O", 0.1452, 0.6272, 0.9008], ["Ca", 0.8212, 0.9941, 0.5972], ["Al", 0.1383, 0.7823, 0.6511], ["Al", 0.2482, 0.9671, 0.742], ["Ca", 0.9713, 0.806, 0.8421], ["O", 0.1567, 0.7998, 0.6852], ["O", 0.8468, 0.9179, 0.9225], ["O", 0.6803, 0.3363, 0.9686], ["O", 0.2589, 0.6278, 0.8025], ["O", 0.4492, 0.6595, 0.6071], ["O", 0.5906, 0.1945, 0.8247], ["O", 0.1018, 0.9823, 0.7267], ["O", 0.4885, 0.9944, 0.968], ["Ca", 0.6405, 0.6314, 0.6008], ["Al", 0.9273, 0.4355, 0.647], ["Ca", 0.0408, 0.4265, 0.703], ["O", 0.4465, 0.1913, 0.6629], ["O", 0.9625, 0.7804, 0.7993], ["O", 0.8228, 0.42, 0.6756], ["O", 0.1707, 0.4715, 0.6072], ["O", 0.9035, 0.6962, 0.8819], ["O", 0.8178, 0.8105, 0.6248], ["Ca", 0.3404, 0.4702, 0.941], ["O", 0.4011, 0.0606, 0.7218], ["O", 0.8615, 0.3396, 0.6176], ["O", 0.8494, 0.7852, 0.6799], ["O", 0.6093, 0.0097, 0.6861], ["Ca", 0.1916, 0.8141, 0.7975], ["O", 0.5172, 0.5094, 0.6635], ["Al", 0.5057, 0.8308, 0.5872], ["O", 0.5393, 0.8233, 0.8374], ["Ca", 0.1631, 0.238, 0.7268], ["Al", 0.4466, 0.7564, 0.8077], ["Al", 0.5018, 0.3428, 0.58], ["O", 0.2111, 0.8784, 0.846], ["Ca", 0.2684, 0.5311, 0.8853], ["O", 0.2437, 0.2873, 0.6413], ["O", 0.0083, 0.002, 0.5712], ["Ca", 0.0309, 0.1834, 0.8742], ["Ca", 0.9269, 0.4888, 0.8834], ["O", 0.382, 0.6869, 0.6786], ["O", 0.7134, 0.3152, 0.7758], ["O", 0.4758, 0.4898, 0.5676], ["Ca", 0.1628, 0.8338, 0.8897], ["Ca", 0.516, 0.8357, 0.9383], ["O", 0.3479, 0.1833, 0.569], ["O", 0.3391, 0.674, 0.5669], ["O", 0.5376, 0.7022, 0.7852], ["O", 0.0046, 0.4801, 0.5697], ["Al", 0.3352, 0.9957, 0.954], ["O", 0.833, 0.6888, 0.9662], ["Ca", 0.4807, 0.1334, 0.7844], ["Al", 0.3173, 0.517, 0.585], ["Ca", 0.1458, 0.665, 0.943], ["Al", 0.7578, 0.3024, 0.81], ["Ca", 0.0213, 0.1653, 0.9403], ["O", 0.983, 0.4863, 0.9684], ["O", 0.515, 0.4949, 0.9671], ["O", 0.1637, 0.33, 0.9681], ["O", 0.8461, 0.1869, 0.5709], ["O", 0.2806, 0.7955, 0.6324], ["O", 0.0969, 0.9221, 0.6412], ["Ca", 0.4988, 0.8803, 0.6504], ["Ca", 0.3113, 0.5434, 0.6448], ["O", 0.4975, 0.9765, 0.569], ["O", 0.9874, 0.6206, 0.6372], ["O", 0.7826, 0.7158, 0.7504], ["O", 0.1581, 0.8248, 0.5696], ["O", 0.1777, 0.8477, 0.969], ["Ca", 0.397, 0.8457, 0.7083], ["Ca", 0.2419, 0.0497, 0.6856], ["O", 0.0016, 0.1925, 0.6134], ["O", 0.3346, 0.6639, 0.9655], ["O", 0.324, 0.923, 0.9232], ["O", 0.5234, 0.3832, 0.6122], ["Al", 0.0583, 0.2324, 0.6464], ["O", 0.8388, 0.1851, 0.9664], ["Ca", 0.7647, 0.9775, 0.819], ["O", 0.6478, 0.8213, 0.569], ["Al", 0.8359, 0.8506, 0.9538], ["O", 0.5461, 0.7716, 0.7326], ["O", 0.7897, 0.9609, 0.7715], ["O", 0.0636, 0.3901, 0.8612], ["Al", 0.3946, 0.3232, 0.6619], ["O", 0.1723, 0.3101, 0.9083], ["O", 0.4408, 0.9154, 0.7971], ["Al", 0.928, 0.8985, 0.6525], ["Ca", 0.0612, 0.443, 0.8207], ["Ca", 0.7424, 0.5705, 0.6565], ["O", 0.6778, 0.8375, 0.9682], ["Ca", 0.1572, 0.6656, 0.5979], ["Al", 0.8298, 0.3361, 0.9534], ["Ca", 0.8206, 0.1785, 0.7618], ["O", 0.2304, 0.4734, 0.7295], ["O", 0.3354, 0.1493, 0.9669], ["O", 0.6091, 0.9578, 0.6122], ["Al", 0.6617, 0.7841, 0.7588], ["Ca", 0.9827, 0.9269, 0.7683], ["Ca", 0.68, 0.494, 0.9403], ["Ca", 0.4434, 0.5612, 0.7035], ["Al", 0.9898, 0.3358, 0.5936], ["O", 0.2454, 0.0321, 0.7737], ["Ca", 0.7461, 0.7875, 0.887], ["Ca", 0.6456, 0.1778, 0.6], ["O", 0.8878, 0.9623, 0.8543], ["Ca", 0.6044, 0.2085, 0.6919], ["O", 0.8694, 0.2211, 0.8063], ["O", 0.9896, 0.9917, 0.969], ["O", 0.6478, 0.3296, 0.5679], ["O", 0.9569, 0.0682, 0.6636], ["O", 0.0546, 0.3854, 0.6597]]}, "definitions": "The barrier for holes is the channel's valence edge less the insulator's, and that for electrons is the insulator's conduction edge less the channel's. By our own rule, the glass's valence edge passes over one filled level for every 20 anions, which in oxides usually puts it 0.2 to 0.7 eV under the highest, and with nitrogen can put it further. Its conduction edge passes over up to as many empty levels that are spread over fewer than ten atoms.", "run_times": ["r²SCAN and HSE06 on the channel's crystal (8 atoms): 8 s on 16 vCPUs (Intel Xeon).", "melt, quench and vibrations of the glass with PET-MAD, 6 runs (116 atoms): 1,738 to 2,181 s each on 4 vCPUs (AMD EPYC, Intel Xeon).", "r²SCAN relaxation of the glass in the DFT code, 6 runs (116 atoms): 203 to 557 s each on 16 vCPUs (Intel Xeon).", "levels of the glass in the DFT code, once with HSE06 and twice with dielectric-dependent PBE0, 6 runs (116 atoms): 279 to 440 s each on 16 vCPUs (AMD EPYC, Intel Xeon).", "melt and quench of the insulator on the channel with PET-MAD, 10 runs (294 atoms): 1,070 to 1,887 s each on 16 vCPUs (AMD EPYC, Intel Xeon).", "r²SCAN relaxation of the stack in the DFT code, 10 runs (390 atoms): 226 to 689 s each on 16 vCPUs (AMD EPYC, Intel Xeon)."]}